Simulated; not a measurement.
{"series": "The hops that limit the travel of guests between the sites in orthorhombic NiSi", "what_changes": "the guest", "about": "These values are gathered from the members' own records, and the series may have further members that aren't given here. A pair of members is compared in the methods that have both. The methods disagree on it if two put it in opposite orders, each by more than any stated margin, and it's otherwise too close to tell if one is within that margin. Signs are counted likewise. A percentage is null where the mean size is within the margin. Agreement between methods doesn't show that they're right.", "quantities": [{"quantity": "the migration volume, in Å³", "methods_and_checks": ["Plane-wave PAW DFT, from supercells' stresses, with each method on its own lattice. This kind missed its check against measurements. The main methods missed five measured migration volumes, all small and four of them in metals, by 93% of their mean size on average, and one in its sign. PBEsol came within 15% on average of ten activation volumes of diffusion in Cu, Ag, Au and Al, but those are mostly the vacancy's formation. Five interstitials' anisotropies at rest in bcc metals came within 4% on average, though four were measured only as one range. No compound or saddle's anisotropy was checked. The k-mesh suits the barrier and the migration volume, in which its error mostly cancels, but is coarse for each state's own relaxation volume and dipole. "], "members": [{"member": "an interstitial B", "PBEsol": 4.4, "r²SCAN": 4.4, "RPBE": 4.5}, {"member": "an interstitial C", "PBEsol": 1.6, "r²SCAN": 1.9, "RPBE": 2.0}, {"member": "an interstitial F", "PBEsol": -2.5, "r²SCAN": -2.6, "RPBE": -2.4}, {"member": "an interstitial H", "PBEsol": 1.6, "r²SCAN": 1.7, "RPBE": 1.8}, {"member": "an interstitial He", "PBEsol": 3.4, "r²SCAN": 3.9, "RPBE": 4.6}, {"member": "an interstitial N", "PBEsol": 2.7, "r²SCAN": 2.5, "RPBE": 2.3}, {"member": "an interstitial O", "PBEsol": -0.1, "r²SCAN": -1.5, "RPBE": -1.7}], "agreement": {"margin": 0.7, "all methods": {"on_each_member's_sign": {"agree": 6, "disagree": 0, "too_close_to_tell": 1}, "on_each_pair's_order": {"agree": 15, "disagree": 0, "too_close_to_tell": 6}}, "r²SCAN against PBEsol": {"on_each_member's_sign": {"agree": 6, "disagree": 0, "too_close_to_tell": 1}, "on_each_pair's_order": {"agree": 17, "disagree": 0, "too_close_to_tell": 4}, "mean_difference": -0.114, "mean_absolute_difference_as_percent_of_the_mean_size": 16.0, "mean_absolute_difference_in_changes_between_members_as_percent_of_their_mean_size": 24.0}, "RPBE against PBEsol": {"on_each_member's_sign": {"agree": 6, "disagree": 0, "too_close_to_tell": 1}, "on_each_pair's_order": {"agree": 15, "disagree": 0, "too_close_to_tell": 6}, "mean_difference": 0.0, "mean_absolute_difference_as_percent_of_the_mean_size": 24.5, "mean_absolute_difference_in_changes_between_members_as_percent_of_their_mean_size": 35.1}}}]}